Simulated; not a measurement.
{"formula": "CaMg2WN4", "space_group": "Pmn2_1", "property": "electric field gradients and quadrupole couplings", "method": {"name": "r²SCAN", "program": "dft", "known_error": "In our tests on 74 crystals, 83 quadrupole couplings of various elements lay typically 10% from the measured ones, and within 25% four times in five, though small ones can be far off."}, "notes": ["The gradients are for atoms at rest. Vzz is the tensor's principal value of largest size. A coupling is the size of eQVzz/h, for the isotope's tabulated quadrupole moment Q (Stone, IAEA, INDC(NDS)-0833, 2021). A site's number counts its element's sites in the structure's order.", "Spin–orbit coupling is left out, which can move the gradients at and beside W. In our tests it moved some heavy elements' by next to nothing, and Bi's in Bi₂Se₃ by over half.", "We haven't compared a gradient at W with measurement, so the known error doesn't cover it.", "The remaining notes are on the crystal's structure and ground state.", "The gap in r²SCAN is typically 20 to 30% too narrow, by our tests."], "caution": "Some of these results are doubtful; see the notes after them.", "values": {"sites": {"Ca": {"Vzz_1e21_V_per_m2": -2.47, "asymmetry": 0.11, "isotope": "43Ca", "quadrupole_coupling_size_MHz": 2.44, "highest_NQR_line_MHz": 0.522}, "Mg": {"Vzz_1e21_V_per_m2": 0.62, "asymmetry": 0.19, "isotope": "25Mg", "quadrupole_coupling_size_MHz": 2.99, "highest_NQR_line_MHz": 0.891}, "W": {"Vzz_1e21_V_per_m2": 12.3, "asymmetry": 0.92}, "N1": {"Vzz_1e21_V_per_m2": -1.05, "asymmetry": 0.05, "Vzz_axis": "at 20° to its shortest bond (to W)", "isotope": "14N", "quadrupole_coupling_size_MHz": 0.517, "highest_NQR_line_MHz": 0.394}, "N2": {"Vzz_1e21_V_per_m2": -0.63, "asymmetry": 0.95, "Vzz_axis": "towards a neighbouring W", "isotope": "14N", "quadrupole_coupling_size_MHz": 0.311, "highest_NQR_line_MHz": 0.307}, "N3": {"Vzz_1e21_V_per_m2": -0.95, "asymmetry": 0.66, "Vzz_axis": "at 27° to its shortest bond (to W)", "isotope": "14N", "quadrupole_coupling_size_MHz": 0.469, "highest_NQR_line_MHz": 0.428}}}, "structure": {"cell": {"a": 7.197, "b": 5.845, "c": 5.335}, "sites": [["Ca", "2a", 0, 0.1694, 0], ["Mg", "4b", 0.2469, 0.3308, 0.4832], ["W", "2a", 0, 0.8134, 0.474], ["N", "2a", 0, 0.1323, 0.5401], ["N", "2a", 0, 0.7845, 0.1272], ["N", "4b", 0.2122, 0.6686, 0.5949]], "relaxed_in": "r²SCAN", "starting_structure": "a calculated one from the Alexandria database"}, "ground_state": {"method": "r²SCAN", "program": "dft", "energy_above_hull_meV_per_atom": 1, "magnetic_order": "none"}, "notes_on_the_results": {"notes": ["By Löwdin's projections, N1's p orbital along the axis of Vzz holds 1.48 electrons, and the two across it 1.52 each on average; N2's p orbital along the axis of Vzz holds 1.46 electrons, and the two across it 1.52 each on average; N3's p orbital along the axis of Vzz holds 1.48 electrons, and the two across it 1.53 each on average. These counts move charge from anions to cations, so they compare only between sites with like neighbours, and to about 0.03 electron. In our tests an imbalance of under 0.2 electron followed the gradient poorly.", "Where the asymmetry is near 1, Vzz's sign and axis say little."]}, "run_times": {"this_property": ["r²SCAN single point with electric field gradients (16 atoms, 180 k-points): 23 s on 4 vCPUs (AMD EPYC).", "r²SCAN single point (16 atoms, 180 k-points): 48 s on 4 vCPUs (AMD EPYC).", "Together these used 4.7 vCPU-minutes."]}}